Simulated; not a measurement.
{"material": "amorphous La₇₆Zr₂₄ oxide", "family": "amorphous high-κ oxides", "design": {"base": "La", "second": "Zr", "second_percent": 24, "third": null, "third_percent": 0, "fourth": null, "fourth_percent": 0, "nitrogen": 0}, "nominal_atomic_percent": {"La": 29.01, "O": 61.83, "Zr": 9.16}, "method": "The learned potential PET-MAD-S 1.6 cooled 6 melts of about 99 atoms (starting temperature 3700 to 4400 K) at 81 to 870 K/ps, with its pressure corrected to DFT's, to 45% of their starting temperature, and then to 300 K in a few ps. r²SCAN+rVV10 then relaxed each glass's atoms and volume at 0 K. Springs kept the hot anions from pairing. So fast a quench leaves more disorder than a real glass has, and the composition may really crystallise or unmix. VASP then calculated the cells in r²SCAN+rVV10 at one k-point, without spin. A cell counts as relaxed if no force is over 0.15 eV/Å. A learned potential proposes how the ions follow a strain or a field, and directions in which it slides are pinned. That can leave one cell's modulus a fifth too high. The moduli are Voigt's averages, an upper bound. Neighbours are counted within 1.32 times the cation's usual distance to its three nearest anions, and their means are over the cations. The mean bond length averages each kind of bond's median. The formation energy is from the elements' crystals and molecules, whose runs had their own cutoff and k-meshes, with no correction. The electrons' responses are plain r²SCAN's. The spectrum is of independent electrons on a finer mesh, with the empty bands raised by HSE06's shift. Tauc's line is fitted where α is 30,000 to 200,000 per cm, and no gap is given where it ends well below the cells' lowest transitions. The index is at 633 nm, from ε∞ in a finite field, with that spectrum's dispersion.", "check_against_measurements": {"summary": "Against measurements on dense films and bulk glasses of oxides and oxynitrides, this method's mean error, and its root-mean-square error in a change, were: density 1% low and 5% (45 cases); Young's modulus 18% low and 21% (29 cases); index 1% high and 3% (34 cases); dielectric constant κ 3% low and 37% (76 cases); Tauc gap 13% low and 23% (31 cases, and 1 with no value). Over amorphous materials of all sorts, they were 1% high and 2% for 50 bond lengths, and 1% high and 13% for 53 coordination numbers. No formation energy or thermal conductivity was compared.", "properties": {"density": {"bar": "met", "least_change_taken_as_resolved": "12%"}, "Young's modulus": {"bar": "missed, with an error in a change of 21% (23% among films), against a bar of 11% and 64% for predicting no change", "least_change_taken_as_resolved": "26%"}, "refractive index": {"bar": "missed, with an error in a change of 4.1% among films, against a bar of 3.5% and 19% for predicting no change", "least_change_taken_as_resolved": "7%"}, "dielectric constant κ": {"bar": "missed, with an error in a change of 37% (45% among films), against a bar of 15% and 90% for predicting no change", "least_change_taken_as_resolved": "57%"}, "Tauc gap": {"bar": "missed, with an error in a change of 23%, against a bar of 9% and 39% for predicting no change", "least_change_taken_as_resolved": "26%"}, "mean bond length": {"bar": "missed, with an error in a change of 2.7% among films, against a bar of 2% and 22% for predicting no change", "least_change_taken_as_resolved": "4%"}, "mean coordination number": {"bar": "missed, with an error in a change of 13% (15% among films), against a bar of 10% and 69% for predicting no change", "least_change_taken_as_resolved": "17%"}}}, "known_limit": "In the comparison with measurements, five of nine films with much La or Zr had a calculated κ of 1.6 to 1.8 times the measured one, though two of LaLuO₃ had a third too little. So a rise in κ that comes from adding either may not be real.", "density_g_per_cm3": {"mean": 6.03, "standard_error": 0.055, "cells": 6}, "youngs_modulus_gpa": {"mean": 85.928, "standard_error": 4.823, "cells": 6}, "refractive_index": {"mean": 2.097, "standard_error": 0.01, "cells": 4}, "static_dielectric_constant": {"mean": 26.037, "standard_error": 1.383, "cells": 4}, "tauc_gap_ev": {"mean": 5.085, "standard_error": 0.017, "cells": 4}, "mean_coordination": {"mean": 6.46, "standard_error": 0.067, "cells": 6}, "mean_bond_length_angstrom": {"mean": 2.393, "standard_error": 0.007, "cells": 6}, "formation_energy_ev_per_atom": {"mean": -3.691, "standard_error": 0.008, "cells": 6}, "reuss_lower_bound_on_youngs_modulus_gpa": 70.199, "neighbours": {"La": {"O": {"number": 6.686, "median_distance_angstrom": 2.474}}, "O": {"La": {"number": 3.142, "median_distance_angstrom": 2.474}, "Zr": {"number": 0.847, "median_distance_angstrom": 2.093}}, "Zr": {"O": {"number": 5.741, "median_distance_angstrom": 2.093}}}, "spectrum": {"note": "Near and below the gap it includes the defect states that so fast a quench leaves.", "photon_energy_ev": [4.1, 4.6, 5.1, 5.6, 6.1, 6.6, 7.1, 7.6, 8.1], "epsilon_2": [0.0, 0.0, 0.033, 0.472, 1.65, 3.523, 5.187, 5.418, 4.954]}, "notes_on_the_results": {"remarks": ["2 of the 6 melts showed Bragg peaks at first, and ended amorphous only when cooled again, faster.", "HSE06's highest filled and lowest empty levels at Γ, which may be a defect's, lie 4.94, 5.01, 4.90, 4.92 eV apart in the cells. It puts the six levels on each side of the gap 1.09 eV further apart, on average, than r²SCAN does.", "Tauc's line is fitted to the cells' mean r²SCAN spectrum of independent electrons, raised by that much, where α is 30,000 to 200,000 cm⁻¹. α first reaches 10,000 cm⁻¹ at 5.25 eV and 100,000 cm⁻¹ at 5.85 eV.", "The cells' own indices are 2.078, 2.087, 2.124, 2.099, and those cells' mean density is 6.080 g/cm³."]}, "run_times": ["melt and quench on the learned potential PET-MAD-S 1.6 (with VASP's single points, to correct its pressure), 6 runs (97 to 102 atoms): 4,184 to 13,406 s each on 4 vCPUs (AMD EPYC, Intel Xeon).", "r²SCAN+rVV10 relaxation in VASP, 6 runs (97 to 102 atoms): 330 to 1,332 s each on 16 vCPUs (AMD EPYC, Intel Xeon).", "r²SCAN response to a field in VASP, 4 runs (97 to 102 atoms): 2,437 to 3,925 s each on 16 vCPUs (AMD EPYC, Intel Xeon).", "r²SCAN+rVV10 force constants in VASP, 4 runs (97 to 102 atoms): 724 to 4,516 s each on 16 vCPUs (AMD EPYC).", "r²SCAN+rVV10 elastic constants in VASP, 6 runs (97 to 102 atoms): 1,699 to 5,155 s each on 16 vCPUs (AMD EPYC).", "HSE06 levels in VASP, 4 runs (97 to 102 atoms): 202 to 811 s each on 16 vCPUs (AMD EPYC).", "r²SCAN optical spectrum in VASP, 4 runs (97 to 102 atoms): 666 to 2,130 s each on 16 vCPUs (AMD EPYC, Intel Xeon)."]}